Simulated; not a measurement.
{"film": "amorphous Ga₂O₃", "defect": "an oxygen vacancy", "method": "Plane-wave PAW DFT in VASP 6.6.1, with the potentials In_d, Ga_d_GW, Zn, O and H, at 450 eV, in a periodic amorphous cell of about 72 metal atoms, made self-consistent at the one k-point (¼, ¼, ¼). Each run begins with a rough one in PBEsol, which in a charged cell gives a BRMIX warning, as it starts from neutral atoms. Every run is a single point at a structure that r²SCAN relaxed in our DFT code, in a cell that a learned potential had quenched. A defect's structure is a minimum from a search about one site. It needn't be the lowest there, nor its charge the stable one. The cell has one defect for about 100 O, and a uniform background cancels any charge. Its O are matched to the perfect film's by the least movement, which also names any vacant site, and a distance from the defect is from the nearest of that site and its H. r²SCAN and LAK are meta-GGAs, and HSE06 is a screened hybrid. A shift is a core electron's binding energy, as XPS sees it, less its element's mean in the perfect cell. An initial-state shift has no hole, and is that of the depth of r²SCAN's 1s level, for the metals too. A shift with the hole comes from the cost in total energy of taking an electron from one atom's O 1s, In 3d, Ga 2p or Zn 2p shell and out of the cell, while the valence electrons relax, without spin, and the atoms and the other core electrons are held. That cost less the 1s level's depth is set against its mean over eight O, or two atoms of that metal, drawn at random from the perfect cell, and the difference is added to the initial-state shift. A defect's cell is aligned with the perfect one on the levels of the half of the atoms that lie furthest from the defect. The atoms described are any hydroxyl's O, the nearest metal to any H on metal and, where electrons are trapped, the nearby metal or pair of metals whose spheres gain most s electrons in r²SCAN. Beside an H, those must also match the metals that hold the electrons in our DFT code. If that leaves no O or no metal, the most changed one is added, which is that within 4 Å whose 1s level the defect moves most, up or down. In, Ga and Zn count as bonded to O within 2.65, 2.35 and 2.5 Å, and to H within 2.45, 2.2 and 2.25, and H to O within 1.3.", "film's_making": "The film is modelled by 8 cubic, periodic and stoichiometric cells of 180 atoms, with no surface and no hydrogen of their own. A learned potential cooled each from a melt, at 10 K/ps from 1,900 to 700 K, at no pressure. r²SCAN relaxed the cells to zero pressure, though a cube keeps a shear stress of about 1 GPa, and aged them: it put a vacancy (neutral, and +2) or a proton at each O, or a hydride beside each metal atom, relaxed, undid that and relaxed again, and kept any form that was over 0.04 eV lower with no O–O or metal–metal bond. A wider search can still find lower ones. A sputtered or ALD film isn't made so, and its structure may differ.", "known_errors": "An initial-state shift can have the wrong sign beside a defect: in our first 450 or so defects, r²SCAN's hole added 0.4 to 1.0 eV at a hydroxyl, and took 0.3 to 1.0 eV from a metal with trapped electrons, 0.2 ± 0.1 from a hydride's metal and 0.1 ± 0.2 from an O beside a vacancy. Beside a charged defect that was alone, with no free carriers, the shifts would be roughly 0.2 eV higher for each positive charge and lower for each negative one, which can be 100% of them, and that isn't added. The few drawn atoms leave the zero of the shifts with a hole unsure by about 0.04 eV, or 8% of a shift of 0.5 eV. In five defects' cells, a cutoff of 600 eV or four k-points moved r²SCAN's shifts by at most 0.01 eV, or 2% of their mean size. Between gases, such shifts were within about 5% of those of PySCF with all electrons, though each metal had only two or three gases. No larger cell was tried, and no second code has repeated a film.", "lab_check": "Against hydroxyls' measured O 1s shifts in eight crystalline hydroxides and oxyhydroxides, r²SCAN's were 14% (0.16 eV) off on average, mostly too small, which passes our bar of 25%. LAK's and HSE06's were 12% off. In amorphous InGaZnO₄, ZnGa₂O₄ and ZnAl₂O₄, seven separations of O 1s from a metal's line, less the same in that metal's own oxide, were 92% (0.23 eV) off in r²SCAN, which misses that bar, though the sources themselves scatter by 0.1 to 0.3 eV. The shifts of metal–metal bonds in GaSe and InSe had the right sign and were 33% too small, but are too few for a test. No shift at a vacancy or a hydride was checked.", "series": "XPS shifts: oxygen vacancies in amorphous Ga₂O₃", "cell": {"name": "cell 5, site 165", "atoms_with_no_defect": "Ga72 O108", "side_Å": 12.87, "film's_density_g/cm³": 5.26}, "charge": "+2", "metals_about_the_vacant_site_in_the_perfect_film": "Ga3", "atoms_within_4_Å_of_the_defect_or_described_below,_by_their_numbers_in_this_cell,_xyz_in_Å": "the vacant site: 0.00 0.00 0.00; Ga 20: -2.14 0.11 -0.05; Ga 4: 0.59 -1.11 1.74; O 106: -1.33 1.73 -0.12; Ga 41: 0.93 -0.39 -1.99; O 80: -1.60 -1.42 0.79; O 108: -0.15 -1.84 -1.58; O 119: 2.26 0.32 -0.96; O 93: -0.41 0.34 2.57; O 168: 0.84 -2.68 0.70; O 143: 2.35 -0.57 1.59; O 126: 0.05 1.08 -2.70; Ga 22: -0.54 2.54 -1.60; Ga 27: -0.88 -2.99 -0.18; Ga 2: 2.99 1.02 0.70; O 130: -2.79 -0.25 -1.72; O 115: 2.14 2.46 1.54; O 75: -3.35 0.95 1.03; O 160: 0.82 3.44 -0.86; Ga 42: 0.00 2.16 2.97; O 142: 0.33 -2.12 3.29", "atoms": [{"line": "O 1s of atom 80", "is": "the most changed O within 4 Å", "neighbours_(and_how_many_O_each_metal_has)": "Ga at 1.82 Å (4 O), Ga at 1.94 Å (5 O), Ga at 1.98 Å (6 O)", "from_the_defect_Å": 2.28, "in_the_perfect_film": "Ga at 1.79 Å (4 O), Ga at 1.88 Å (5 O), Ga at 1.92 Å (6 O)", "moved_from_there_Å": 0.42, "initial-state_shift_in_r²SCAN_eV": 0.91, "of_which_the_change_from_the_perfect_film_eV": 0.88, "shift_with_the_hole_eV": {"r²SCAN": 0.75, "LAK": 0.75, "HSE06": 0.78}}, {"line": "Ga 2p of atom 4", "is": "the most changed metal within 4 Å", "neighbours": "O at 1.85, 1.87, 1.90 and 1.95 Å; nearest metal Ga at 2.85 Å", "from_the_defect_Å": 2.15, "in_the_perfect_film": "O at 1.86, 1.88, 1.97, 1.98 and 2.04 Å; nearest metal Ga at 2.95 Å", "moved_from_there_Å": 0.28, "initial-state_shift_in_r²SCAN_eV": 0.79, "of_which_the_change_from_the_perfect_film_eV": 0.95, "shift_with_the_hole_eV": {"r²SCAN": 0.7, "LAK": 0.73, "HSE06": 0.74}}], "other_atoms_within_4_Å": {"columns": "the atom (and its neighbours), its distance from the defect in Å, its initial-state shift in r²SCAN, and the change in that from the perfect film, in eV", "rows": ["Ga 20 (4 O, was 5 O) 2.14 0.19 0.82", "O 106 (Ga3, was Ga4) 2.19 0.12 0.48", "Ga 41 (4 O, was 5 O) 2.23 0.24 0.72", "O 108 (Ga3) 2.42 0.05 0.51", "O 119 (Ga3) 2.48 -0.16 0.55", "O 93 (Ga3) 2.63 0.62 0.68", "O 168 (Ga3) 2.89 0.17 0.47", "O 143 (Ga3) 2.90 0.35 0.40", "O 126 (Ga3) 2.91 0.32 0.43", "Ga 22 (4 O) 3.05 -0.03 0.12", "Ga 27 (6 O) 3.13 -0.05 0.27", "Ga 2 (5 O) 3.23 -0.03 0.25", "O 130 (Ga3) 3.29 0.55 0.85", "O 115 (Ga3) 3.60 -0.30 0.11", "O 75 (Ga3) 3.63 0.30 0.21", "O 160 (Ga3) 3.64 -0.77 -0.04", "Ga 42 (4 O) 3.67 0.22 0.26", "O 142 (Ga4) 3.93 0.64 0.43"]}, "initial-state_shifts_in_r²SCAN_of_the_cell's_107_O": {"mean_change_from_the_perfect_film_of_the_13_within_4_Å_eV": 0.46, "greatest_eV": {"here": 1.41, "at_the_same_sites_in_the_perfect_film": 1.3}, "number_over_+0.8_eV": {"here": 3, "at_the_same_sites_in_the_perfect_film": 1}}, "rough_addition_to_the_shifts_beside_the_defect_if_it_were_alone,_with_no_background_or_free_carriers,_as_a_point_charge_in_the_film's_calculated_static_permittivity_eV": 0.47, "mean_seconds_for_one_hole_on_16_vCPUs,_with_the_last_two_starting_from_r²SCAN's_orbitals": {"the start in PBEsol": 264, "r²SCAN": 340, "LAK": 372, "HSE06": 2560}, "run_times": ["r²SCAN ground state, with core levels and field gradients, in VASP, 2 runs (179 to 180 atoms): 551 to 764 s each on 16 vCPUs (AMD EPYC).", "single points with a core hole in r²SCAN, then LAK, then HSE06, in VASP, 2 runs (179 atoms): 2,821 to 4,252 s each on 16 vCPUs (AMD EPYC).", "LAK ground state, with core levels and field gradients, in VASP (179 atoms): 906 s on 16 vCPUs (AMD EPYC).", "HSE06 ground state, with core levels and field gradients, in VASP (179 atoms): 3,056 s on 16 vCPUs (AMD EPYC)."]}